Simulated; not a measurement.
{"formula": "La2ZrS5", "space_group": "Pnma", "property": "the band gap in LAK, TASK, mTASK or HLE17, semilocal stand-ins for a hybrid", "method": {"name": "a meta-GGA made for gaps, starting from the crystal as relaxed in r²SCAN", "program": "VASP 6.6.1", "settings": {"functional": "LAK"}, "run_in": "LAK", "in_general": "Each meta-GGA is self-consistent on the ground state's structure and magnetic order, without spin–orbit coupling. Against measured gaps, our mean signed errors for s–p semiconductors and for insulators over 4.5 eV were: TASK +0.1 and −0.5 eV, mTASK +0.4 and +0.5, LAK −0.2 and −2.4, HLE17 −0.3 and −1.7, and r²SCAN −0.6 and −2.5. All were low for oxides with empty d shells, and TASK averaged −0.7 in oxides and fluorides. VASP gives the levels, and our own scripts find the band edges. Any check in GPAW calls Libxc through a wrapper of our own for LAK and HLE17, and makes some of its PAW files afresh."}, "structure": {"cell": {"a": 11.599, "b": 8.224, "c": 7.445}, "sites": [["La", "8d", 0.1724, 0.0013, 0.0529], ["Zr", "4c", 0.0093, 0.25, 0.5729], ["S", "4c", 0.0046, 0.25, 0.9417], ["S", "4c", 0.19, 0.25, 0.3576], ["S", "4c", 0.2932, 0.25, 0.8368], ["S", "8d", 0.0762, 0.5339, 0.6739]], "relaxed_in": "r²SCAN", "starting_structure": "a measured one from the Crystallography Open Database"}, "values": {"band_gap_in_LAK_in_eV": 1.7, "excess_of_the_least_direct_gap_over_the_band_gap_in_LAK_in_eV": 0}, "notes_on_the_results": {"notes": ["Band gap in LAK, by VASP, on the structure that r²SCAN gave: 1.70 eV, direct, at Γ.", "Band gap in r²SCAN itself, by our DFT code in the ground state: 1.42 eV, direct, at Γ."]}, "run_times": {"this_calculation": ["VASP, LAK ground state and band-edge search (32 atoms, 18 k-points): 90 min on 16 vCPUs (AMD EPYC)."]}}